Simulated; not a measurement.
{"material": "amorphous SiO₂/largely crystalline HfO₂ with an oxide layer of 50% Ta and 50% Tl", "family": "dipole layers between amorphous silica and largely crystalline hafnia", "design": {"dopant": "Tl", "codopant": "Ta", "share": 50}, "added_cations_1e14_per_cm2": {"Ta": 3.63, "Tl": 3.63}, "method": "Learned potentials made this structure. NEP89 quenched the two films, and PET-MAD relaxed them, and then, with every mass set to 25 u, melted the middle of the stack at 5000 K, held it at 3200 K for 4.5 ps, cooled it to 1400 K in 9 ps and then to 100 K, and relaxed it. r²SCAN at 500 eV (PAW, Γ point, dipole correction) then relaxed it for up to 12 steps, towards 0.12 eV/Å. Atoms tagged 0 stayed where the potentials put them, and those tagged 2 moved as one body. The undoped stacks' and crystalline oxides' values were calculated beforehand in the DFT code, with the same PAW files. A threshold shift is the vacuum step of a blank, which is the same stack with a layer of HfO₂, less this stack's.", "check_against_measurements": "This method missed its check: for six elements, differences between mean shifts were 0.32 V off, where 0.25 was allowed and predicting no change gives 0.44. That supports a large change's direction, and not its size. The other quantities are unchecked. No measured shift was compared for Tl.", "limits": "There is no silicon channel, gate metal or fixed charge, and the layer was put at the interface by hand. The potentials have no explicit long-range electrostatics. PET-MAD's energies favour large dipoles more than r²SCAN's do, so it probably exaggerates differences between layers. The slab's free faces can set its gap. The melt's height is fixed by an assumed volume for each oxide, which the added thickness mostly repeats.", "note": "This is one small glass. Its step scatters from glass to glass by 0.6 to 1.2 V, depending on the layer, so only the mean of many is a prediction. A state's shares are as the DFT code divides it among the atoms, and another division would give other shares.", "zero_of_the_shifts": "The blank only adds HfO₂ to HfO₂, which should shift nothing, yet its vacuum step lies 0.26 ± 0.05 V from that of the stack with no layer, for an unknown cause. So the zero of these shifts is unsure by about that much, and those from the blank were mostly more negative than the measured ones.", "threshold_shift_of_all_cells_V": {"mean": -0.627, "standard_error": 0.073, "cells": 128, "mean_from_the_stack_with_no_layer": -0.362}, "r2SCAN": {"vacuum_step_hafnia_less_silica_eV": -0.484, "slab_gap_eV": 3.586, "highest_filled_state_shares": {"Si": 0.01, "O": 0.58, "Hf": 0.02, "Tl": 0.36, "Ta": 0.03}, "lowest_empty_state_shares": {"Si": 0.02, "O": 0.37, "Hf": 0.03, "Tl": 0.17, "Ta": 0.41}, "threshold_shift_V": -0.137, "largest_force_left_eV_per_angstrom": 0.097, "dopants": {"Ta": {"effective_coordination_number": 4.91, "oxygen_bond_angstrom": 1.927, "share_of_its_oxygens_on_Si": 0.28, "share_of_its_oxygens_on_Hf": 0.56}, "Tl": {"effective_coordination_number": 4.71, "oxygen_bond_angstrom": 2.653, "share_of_its_oxygens_on_Si": 0.53, "share_of_its_oxygens_on_Hf": 0.47}}, "Si_O_Si_bridges": 44, "oxygens_on_one_Si": 8, "O_O_bonds": 0}, "structure_from_the_learned_potentials": {"cell_angstrom": [10.5, 10.5, 30.0], "elements": "Si O O Si Si O O O O Si O O O Si O Si O Si O O O O Si O Si Si Si Si O O Si O O O Si Si Si Si O O O O Si O O O Si O O O O O O O O Si O O O O O O O O O Si O Si O Si O Si O O O Hf O O Hf O Hf Hf Hf O O Hf Hf O Hf O O O Hf O Hf O O O O O Hf Hf O O Hf O Hf O O O O O O Hf Hf O O Hf O O O O O Hf O Hf O O O Hf O Hf O O O Hf Hf O O Hf O O O O Tl O Ta O Tl O O O O O Tl O Ta O O Ta Ta Tl O O", "tags": "01111010111010101101110001110011001101001000010100111111110111100010000121221121212121122221121111212221221111211112212212112222221221121211212111111111111111111111", "positions_angstrom": [[6.169, 8.598, 8.732], [1.09, 9.977, 11.648], [9.579, 3.2, 9.799], [10.058, 9.887, 11.078], [7.875, 4.244, 13.539], [3.147, 6.063, 6.973], [3.191, 2.442, 12.022], [7.966, 6.501, 6.229], [5.363, 8.182, 10.072], [8.014, 8.104, 12.415], [2.14, 1.102, 20.252], [3.481, 0.656, 8.392], [4.686, 6.484, 11.959], [1.668, 5.991, 7.663], [6.385, 8.479, 12.484], [1.436, 3.488, 6.364], [1.738, 8.918, 13.871], [1.662, 8.334, 15.419], [7.749, 8.847, 8.923], [2.086, 3.731, 13.909], [5.027, 1.374, 10.395], [1.612, 7.388, 11.659], [9.06, 3.06, 6.709], [9.16, 4.525, 7.354], [2.323, 1.757, 8.58], [9.951, 3.982, 11.15], [5.249, 5.039, 12.429], [1.514, 6.113, 10.685], [2.502, 4.258, 5.351], [5.231, 5.897, 5.573], [8.819, 7.853, 9.622], [8.753, 3.991, 12.183], [0.892, 1.212, 9.102], [1.892, 6.64, 9.143], [5.038, 8.026, 11.646], [2.057, 3.578, 12.303], [6.396, 6.218, 6.717], [2.058, 8.805, 12.294], [6.425, 4.864, 7.654], [9.197, 1.808, 7.743], [8.789, 5.038, 14.644], [5.918, 7.503, 7.572], [6.14, 3.351, 7.077], [2.119, 2.193, 7.028], [5.834, 2.175, 8.146], [3.08, 2.902, 9.506], [3.899, 4.96, 6.0], [3.695, 8.924, 12.029], [10.445, 3.09, 5.769], [4.702, 3.563, 6.328], [3.244, 4.148, 16.22], [4.03, 2.128, 15.123], [0.026, 5.453, 10.744], [0.61, 3.081, 11.856], [2.408, 4.928, 11.42], [4.152, 2.716, 10.747], [5.114, 3.957, 11.179], [9.355, 0.688, 10.379], [7.493, 2.953, 6.194], [4.484, 4.489, 13.738], [8.19, 7.272, 11.007], [10.138, 8.713, 9.963], [3.011, 7.466, 15.563], [9.209, 6.753, 8.56], [0.376, 6.528, 6.742], [5.028, 0.92, 8.811], [8.931, 9.476, 12.198], [9.854, 1.72, 9.225], [5.696, 10.062, 8.311], [9.309, 6.097, 7.112], [1.32, 4.409, 7.723], [3.529, 3.647, 14.711], [7.344, 10.215, 22.832], [4.183, 6.038, 19.596], [2.09, 2.479, 24.597], [5.594, 3.851, 23.122], [5.593, 1.067, 20.773], [1.9, 6.463, 20.659], [3.846, 6.434, 24.225], [7.062, 5.875, 19.62], [2.093, 3.849, 23.124], [3.822, 7.135, 17.355], [9.093, 9.101, 23.125], [5.566, 3.626, 20.821], [5.596, 5.289, 24.648], [7.254, 2.164, 20.547], [0.43, 7.842, 20.562], [7.342, 7.689, 22.64], [0.346, 6.436, 24.225], [0.341, 7.688, 22.64], [9.093, 7.73, 24.598], [5.6, 8.409, 20.931], [1.977, 10.48, 18.388], [5.595, 0.039, 24.647], [2.236, 4.977, 19.403], [3.233, 8.63, 18.753], [9.055, 3.69, 20.938], [8.59, 7.429, 13.719], [2.09, 7.729, 24.6], [9.084, 1.157, 20.699], [2.093, 9.1, 23.126], [7.345, 6.436, 24.224], [3.838, 7.688, 22.641], [2.119, 6.092, 17.826], [0.344, 1.186, 24.222], [0.343, 10.214, 22.834], [0.366, 2.328, 20.426], [5.32, 5.86, 17.27], [3.977, 0.963, 18.405], [0.377, 4.005, 19.086], [0.34, 2.438, 22.638], [0.177, 1.107, 18.749], [7.622, 7.845, 16.032], [8.97, 4.894, 19.167], [7.441, 7.61, 20.515], [9.093, 0.039, 24.648], [3.837, 2.438, 22.639], [5.612, 4.677, 18.789], [0.345, 4.965, 22.835], [2.094, 0.038, 24.649], [2.109, 8.958, 21.105], [5.591, 2.481, 24.593], [3.688, 3.512, 18.827], [3.693, 7.784, 20.521], [2.096, 5.288, 24.65], [3.844, 1.187, 24.223], [9.091, 2.481, 24.594], [3.844, 4.964, 22.834], [5.591, 7.73, 24.596], [9.094, 3.852, 23.122], [5.261, 8.722, 17.026], [7.344, 1.187, 24.221], [3.843, 10.214, 22.835], [9.42, 6.516, 20.217], [2.122, 3.552, 21.014], [5.593, 9.102, 23.124], [3.932, 2.071, 20.494], [7.339, 2.44, 22.637], [7.45, 3.472, 18.837], [9.217, 10.26, 19.165], [9.095, 5.289, 24.648], [7.536, 8.76, 18.88], [7.344, 4.966, 22.832], [8.9, 10.057, 17.137], [0.536, 4.065, 16.247], [7.395, 0.94, 18.743], [7.264, 2.003, 17.16], [1.688, 9.553, 16.48], [4.471, 9.958, 14.799], [7.296, 2.919, 14.168], [5.658, 3.063, 17.204], [0.422, 9.092, 19.008], [9.086, 5.831, 17.265], [6.757, 5.274, 12.914], [6.851, 1.091, 12.844], [1.978, 1.662, 17.026], [9.038, 6.687, 15.552], [0.267, 7.451, 15.515], [6.643, 0.469, 16.142], [7.054, 9.27, 17.088], [3.696, 2.362, 17.102], [10.21, 0.747, 15.389], [9.08, 8.931, 20.972], [8.864, 2.594, 16.648]]}, "structure_after_r2SCAN": {"cell_angstrom": [10.5, 10.5, 30.0], "elements": "Si O O Si Si O O O O Si O O O Si O Si O Si O O O O Si O Si Si Si Si O O Si O O O Si Si Si Si O O O O Si O O O Si O O O O O O O O Si O O O O O O O O O Si O Si O Si O Si O O O Hf O O Hf O Hf Hf Hf O O Hf Hf O Hf O O O Hf O Hf O O O O O Hf Hf O O Hf O Hf O O O O O O Hf Hf O O Hf O O O O O Hf O Hf O O O Hf O Hf O O O Hf Hf O O Hf O O O O Tl O Ta O Tl O O O O O Tl O Ta O O Ta Ta Tl O O", "tags": "01111010111010101101110001110011001101001000010100111111110111100010000121221121212121122221121111212221221111211112212212112222221221121211212111111111111111111111", "positions_angstrom": [[6.169, 8.598, 8.732], [1.087, 10.022, 11.567], [9.57, 3.199, 9.81], [10.048, 9.9, 11.038], [7.893, 4.361, 13.562], [3.147, 6.063, 6.973], [3.214, 2.485, 12.013], [7.966, 6.501, 6.229], [5.326, 8.202, 10.039], [7.968, 8.178, 12.367], [2.153, 1.426, 20.187], [3.481, 0.656, 8.392], [4.688, 6.529, 11.894], [1.668, 5.991, 7.663], [6.35, 8.559, 12.427], [1.436, 3.488, 6.364], [1.686, 9.041, 13.81], [1.656, 8.52, 15.379], [7.749, 8.847, 8.923], [2.092, 3.839, 13.865], [5.032, 1.381, 10.393], [1.575, 7.417, 11.657], [9.06, 3.06, 6.709], [9.16, 4.525, 7.354], [2.323, 1.757, 8.58], [9.945, 3.976, 11.17], [5.279, 5.099, 12.353], [1.489, 6.137, 10.686], [2.502, 4.258, 5.351], [5.231, 5.897, 5.573], [8.817, 7.854, 9.618], [8.771, 3.934, 12.241], [0.892, 1.212, 9.102], [1.892, 6.64, 9.143], [5.008, 8.079, 11.612], [2.075, 3.62, 12.269], [6.396, 6.218, 6.717], [2.029, 8.852, 12.25], [6.425, 4.864, 7.654], [9.197, 1.808, 7.743], [8.834, 5.202, 14.595], [5.918, 7.503, 7.572], [6.14, 3.351, 7.077], [2.119, 2.193, 7.028], [5.834, 2.175, 8.146], [3.088, 2.907, 9.491], [3.899, 4.96, 6.0], [3.662, 8.959, 11.988], [10.445, 3.09, 5.769], [4.702, 3.563, 6.328], [3.274, 4.376, 16.145], [4.057, 2.314, 15.094], [0.002, 5.461, 10.772], [0.64, 3.086, 11.825], [2.415, 4.959, 11.373], [4.169, 2.733, 10.73], [5.131, 3.988, 11.13], [9.328, 0.68, 10.337], [7.493, 2.953, 6.194], [4.499, 4.599, 13.665], [8.169, 7.294, 10.998], [10.137, 8.712, 9.94], [3.042, 7.705, 15.499], [9.209, 6.753, 8.56], [0.376, 6.528, 6.742], [5.028, 0.92, 8.811], [8.92, 9.514, 12.151], [9.854, 1.72, 9.225], [5.696, 10.062, 8.311], [9.309, 6.097, 7.112], [1.32, 4.409, 7.723], [3.533, 3.81, 14.66], [7.36, 10.554, 22.745], [4.204, 6.364, 19.47], [2.106, 2.819, 24.511], [5.61, 4.19, 23.035], [5.619, 1.404, 20.706], [1.919, 6.786, 20.556], [3.862, 6.774, 24.138], [7.071, 6.19, 19.551], [2.11, 4.189, 23.038], [3.866, 7.409, 17.296], [9.109, 9.44, 23.038], [5.578, 3.955, 20.722], [5.613, 5.628, 24.562], [7.269, 2.493, 20.457], [0.447, 8.163, 20.485], [7.358, 8.028, 22.554], [0.362, 6.775, 24.138], [0.357, 8.027, 22.554], [9.11, 8.07, 24.511], [5.619, 8.72, 20.839], [1.996, 10.76, 18.342], [5.612, 0.379, 24.561], [2.256, 5.291, 19.312], [3.274, 8.933, 18.659], [9.059, 4.023, 20.867], [8.519, 7.536, 13.691], [2.107, 8.069, 24.513], [9.093, 1.492, 20.61], [2.109, 9.439, 23.039], [7.362, 6.775, 24.137], [3.855, 8.027, 22.555], [2.138, 6.391, 17.729], [0.36, 1.526, 24.136], [0.36, 10.553, 22.748], [0.39, 2.645, 20.344], [5.358, 6.128, 17.163], [4.01, 1.24, 18.378], [0.393, 4.314, 19.017], [0.356, 2.777, 22.552], [0.202, 1.413, 18.681], [7.708, 8.122, 15.999], [8.977, 5.208, 19.129], [7.461, 7.932, 20.437], [9.11, 0.378, 24.561], [3.853, 2.777, 22.552], [5.644, 4.975, 18.701], [0.362, 5.304, 22.748], [2.111, 0.378, 24.562], [2.13, 9.286, 21.005], [5.607, 2.82, 24.507], [3.702, 3.807, 18.748], [3.712, 8.1, 20.437], [2.113, 5.627, 24.563], [3.86, 1.526, 24.136], [9.107, 2.82, 24.507], [3.86, 5.304, 22.748], [5.608, 8.07, 24.509], [9.11, 4.191, 23.036], [5.296, 8.994, 16.891], [7.361, 1.527, 24.134], [3.859, 10.553, 22.748], [9.429, 6.855, 20.132], [2.15, 3.879, 20.93], [5.609, 9.441, 23.037], [3.949, 2.398, 20.433], [7.356, 2.779, 22.551], [7.484, 3.782, 18.731], [9.231, 10.586, 19.088], [9.111, 5.629, 24.561], [7.545, 9.077, 18.802], [7.361, 5.306, 22.746], [8.913, 10.374, 17.052], [0.549, 4.279, 16.24], [7.41, 1.263, 18.641], [7.316, 2.302, 17.038], [1.676, 9.776, 16.398], [4.356, 10.143, 14.749], [7.244, 3.125, 14.317], [5.676, 3.325, 17.148], [0.43, 9.4, 18.922], [9.061, 6.038, 17.21], [6.791, 5.335, 12.827], [6.844, 1.188, 13.157], [2.025, 1.878, 16.965], [9.046, 6.877, 15.5], [0.276, 7.622, 15.484], [6.664, 0.75, 16.042], [7.087, 9.558, 17.005], [3.747, 2.61, 17.062], [10.324, 0.955, 15.316], [9.097, 9.271, 20.882], [8.952, 2.826, 16.572]]}, "run_times": ["melt and quench of 2 cells with the learned potential PET-MAD, 64 runs (164 atoms): 2,117 to 5,622 s each on 4 vCPUs (AMD EPYC, Intel Xeon).", "r²SCAN relaxation, 128 runs (164 atoms): 115 to 777 s each on 16 vCPUs (AMD EPYC, Intel Xeon).", "HSE06 single point, 4 runs (164 atoms): 643 to 810 s each on 16 vCPUs (AMD EPYC)."]}